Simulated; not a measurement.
{"formula": "CsTlPb2Cl6", "space_group": "Amm2", "property": "spin–orbit splittings at the band edges", "method": {"name": "r²SCAN with spin–orbit coupling", "program": "dft", "known_error": "In our tests on 11 semiconductors with no atom heavier than tellurium, r²SCAN's split-off energies were typically 5% under the measured ones (in Carrier and Wei, arXiv:cond-mat/0403409), while its gaps are usually too narrow, and its spin splittings have had only one test against measurement (Sakano et al., arXiv:1205.3005)."}, "notes": ["The bands, and so the gap, were made self-consistent with spin–orbit coupling, with no atom moved.", "Coordinates of k are in the reciprocal axes of the conventional cell.", "The remaining notes are on the crystal's structure and ground state.", "Without spin–orbit coupling, the gap in r²SCAN+rVV10 of a halide of Tl or Pb is typically about 10% too narrow.", "With spin–orbit coupling a gap in r²SCAN+rVV10 is usually too narrow, so it needn't be nearer the real one than the gap without."], "caution": "Some of these results are doubtful; see the notes after them.", "values": {"r²SCAN_gap_without_the_coupling_eV": 2.85, "r²SCAN_gap_with_the_coupling_eV": 1.81, "valence_top_at": "zone-boundary point k = (0.5, 0, 0)", "conduction_bottom_at": "near k = (0.5, 0.06, 0)", "valence_spin_splitting_meV": 0, "valence_spin_splitting_coefficient_α_eV_Å": 0.08, "conduction_spin_splitting_meV": 39, "conduction_spin_splitting_coefficient_α_eV_Å": 0.55}, "structure": {"cell": {"a": 5.67, "b": 10.913, "c": 10.903}, "sites": [["Cs", "2a", 0, 0, 0], ["Tl", "2a", 0, 0, 0.4397], ["Pb", "4e", 0.5, 0.2436, 0.727], ["Cl", "2b", 0.5, 0, 0.2895], ["Cl", "2b", 0.5, 0, 0.6338], ["Cl", "4d", 0, 0.2277, 0.2496], ["Cl", "4e", 0.5, 0.1795, 0.979]], "relaxed_in": "r²SCAN+rVV10", "starting_structure": "a calculated one, made by putting other elements into a structure from the Materials Project or the Crystallography Open Database and relaxing it with the learned potential PET-OMat"}, "ground_state": {"method": "r²SCAN+rVV10", "program": "dft", "energy_above_hull_meV_per_atom": 53, "magnetic_order": "none"}, "notes_on_the_results": {"notes": ["r²SCAN's gap with the coupling, 1.81 eV, is well under HSE06's, 3.21, which can make the spin splittings many times too large.", "Without the coupling, neither edge is a threefold level that lies clear of the other bands, so no split-off energy is given.", "Spins at the valence edge: the band's two branches lie within 1 meV of each other. Near the zone-boundary point k = (0.5, 0, 0) they part by 2αk, with a linear coefficient α of 0.08 eV Å along [0 1 0], under 0.05 along [1 0 0], and next to nothing at right angles to both. The spins mix Rashba's pattern with Dresselhaus's. Their component along any one axis makes up at most 89% of their squared length, with each direction of k weighted by its splitting squared. Rashba's pattern makes up 81% of the spins' squared length, with the same weights.", "Spins at the conduction edge: the band's two branches lie 39 meV apart. The edge lies 0.036 Å⁻¹ from the zone-boundary point k = (0.5, 0, 0), where time reversal makes them meet, and 9.2 meV lower than the band there. Near that point they part by 2αk, with a linear coefficient α of 0.55 eV Å along [0 1 0], 0.15 along [1 0 0], and next to nothing at right angles to both. The spins circle round the point at right angles to k, in Rashba's pattern. Their component along any one axis makes up at most 75% of their squared length, with each direction of k weighted by its splitting squared. Rashba's pattern makes up 93% of the spins' squared length, with the same weights.", "The remaining notes are on the crystal's structure and ground state.", "The crystal's relaxation moved far from the starting structure."]}, "run_times": {"this_property": ["r²SCAN single point, 2 runs (10 atoms): 13 s (36 k-points) and 22 s (128 k-points) on 4 vCPUs (Intel Xeon).", "r²SCAN single point with band energies, 3 runs (10 atoms, 36 k-points): from 13 s (bands at 7 k-points) to 36 s (bands at 53 k-points) on 4 vCPUs (Intel Xeon), summing to 84 s.", "r²SCAN+SOC single point with band energies (10 atoms, 36 k-points, with a search for the band edges over many further k-points): 43 s on 16 vCPUs (Intel Xeon).", "Together these used 19 vCPU-minutes."]}}